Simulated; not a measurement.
{"formula": "Tl2OsCl4F2", "space_group": "C2/m", "property": "Bader charges", "method": {"name": "r²SCAN+rVV10, with Bader's analysis of the density", "program": "our DFT code", "known_error": "In our tests on over 100 crystals, our DFT code's and VASP's mean charges of an element differed by 0.01 e in the median, and by about 0.3 e at most, in perchlorates, where our DFT code's match a calculation with all the electrons."}, "notes": ["A Bader charge is not an oxidation state: in a salt it's usually smaller, and in an alloy it also counts how the atoms share the space.", "Our own script averages the atoms' charges, and gives any maximum of the density on a bond between two like atoms of a non-metal or metalloid to those atoms.", "The values leave out spin–orbit coupling.", "The remaining notes are on the crystal's structure and ground state.", "Without a U, the gap in r²SCAN+rVV10 of a compound with moments on an open d shell can be several times too narrow.", "With spin–orbit coupling a gap in r²SCAN+rVV10 is usually too narrow, so it needn't be nearer the real one than the gap without.", "The magnetic orders were compared without spin–orbit coupling, which is strong on Os, and can change which is lowest.", "r²SCAN+rVV10 can choose the wrong magnetic order, or give one to a crystal that really has none."], "values": {"mean_charges_e": {"Tl": 0.81, "Os": 1.83, "Cl": -0.53, "F": -0.66}, "mean_basin_volumes_Å3": {"Tl": 28.6, "Os": 12.9, "Cl": 25.8, "F": 14.7}}, "structure": {"cell": {"a": 10.909, "b": 6.875, "c": 5.483, "beta": 99.59}, "sites": [["Tl", "4i", 0.3354, 0, 0.6939], ["Os", "2a", 0, 0, 0], ["Cl", "8j", 0.0988, 0.2436, 0.8041], ["F", "4i", 0.1377, 0, 0.2656]], "relaxed_in": "r²SCAN+rVV10", "starting_structure": "a calculated one from the Alexandria database"}, "ground_state": {"method": "r²SCAN+rVV10", "program": "our DFT code", "energy_above_hull_meV_per_atom": 9, "magnetic_order": "antiferromagnetic"}, "run_times": {"this_property": ["Our DFT code, r²SCAN+rVV10 single point with Bader charges (18 atoms, 108 k-points, spin-polarised): 81 s on 16 vCPUs (Intel Xeon)."]}}